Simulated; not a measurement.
{"formula": "MgWO4", "space_group": "P2/c", "property": "how the gap and the moments change with volume and pressure", "method": {"name": "a calculation under pressure, starting from the crystal as relaxed in r²SCAN+D4", "program": "our DFT code", "run_in": "r²SCAN+D4", "as_run": ["Our DFT code calculated the response to pressure, in r²SCAN+D4."], "in_general": "The crystal is held at 2% less and more volume, or 1% if its gap is narrow, with its shape and atoms relaxed, in the ground state's own method and magnetic order. The gap is that method's own, and not a hybrid's. No slope counts where the two sides differ widely, as when another band edge or spin state takes over. Our DFT code or VASP gives each cell's forces, stress, moments and levels. Our DFT code relaxes the atoms, and our own scripts do so for VASP, whose stress they correct for its cutoff. They also choose the cells and take differences."}, "notes": ["Our DFT code calculated the response to pressure, in r²SCAN+D4."], "structure": {"cell": {"a": 4.671, "b": 5.669, "c": 4.912, "beta": 90.47}, "sites": [["Mg", "2e", 0, 0.1709, 0.25], ["W", "2f", 0.5, 0.683, 0.25], ["O", "4g", 0.2427, 0.1221, 0.599], ["O", "4g", 0.2833, 0.3927, 0.0636]], "relaxed_in": "r²SCAN+D4", "starting_structure": "a measured one from the Crystallography Open Database"}, "values": {"gap's_slope_with_the_logarithm_of_the_volume_in_eV": -1.0, "gap's_slope_with_pressure_in_meV_per_GPa": 6.6, "least_direct_gap's_slope_with_the_logarithm_of_the_volume_in_eV": -1.25, "growth_of_the_moments_for_1%_more_volume_in_%": null, "bulk_modulus_under_hydrostatic_pressure_in_GPa": 152}, "notes_on_the_results": {"notes": ["Under pressure: with 2% less and more volume (steps of 0.02 in ln V), and the shape and atoms relaxed, the pressure changes by +3.19 and −2.89 GPa, which is a bulk modulus of 152 GPa. Each 1% of volume changes a by 0.37%, b by 0.37% and c by 0.26%.", "The r²SCAN+D4 gap changes by +20 meV when squeezed and by −20 meV when stretched, so dE/d ln V is −1.00 eV and dE/dP is 6.6 meV per GPa.", "The least direct gap changes by +25 meV when squeezed and by −25 meV when stretched, so its dE/d ln V is −1.25 eV and its dE/dP is 8.2 meV per GPa."]}, "run_times": {"this_calculation": ["Our DFT code, r²SCAN+D4 relaxation in a fixed cell, 7 runs (12 atoms, 300 k-points): from 14 s (2 steps) to 85 s (6 steps) on 16 vCPUs (Intel Xeon), summing to 4.0 min.", "Our DFT code, r²SCAN+D4 single point with band energies, 3 runs (12 atoms, 72 k-points): from 9 s (bands at 76 k-points) to 11 s (bands at 97 k-points) on 4 vCPUs (Intel Xeon), summing to 30 s.", "Together these used 67 vCPU-minutes."]}}